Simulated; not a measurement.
{"formula": "Mg2CrTaN4", "space_group": "P2/m", "property": "pair of antisites", "of": {"defect": "Cr and Ta on each other's sites", "charge": 0}, "method": {"name": "r²SCAN supercell, relaxed in a fixed cell", "program": "dft", "known_error": "It wasn't checked against measurement; in our tests larger cells changed it by up to 0.52 eV, and may change it by more where the two atoms aren't neighbours or leave their sites."}, "notes": ["Two nearby atoms of unlike elements, from among Cr, Mg and Ta, were exchanged in an antiferromagnetic supercell of 96 atoms that repeats every 10.2 Å, and all atoms were relaxed in the fixed cell.", "Only the neutral defect was calculated, though in a crystal with a gap a charged one may cost less.", "An element's sites are numbered in the order in which the structure lists them.", "The values leave out spin–orbit coupling.", "The remaining notes are on the crystal's structure and ground state.", "r²SCAN can choose the wrong magnetic order, or give one to a crystal that really has none."], "caution": "Some of these results are doubtful; see the notes after them.", "structure": {"cell": {"a": 5.195, "b": 3.048, "c": 5.323, "beta": 108.79}, "sites": [["Mg", "1a", 0, 0, 0], ["Mg", "1e", 0.5, 0.5, 0], ["Cr", "1f", 0, 0.5, 0.5], ["Ta", "1g", 0.5, 0, 0.5], ["N", "2m", 0.2465, 0, 0.7339], ["N", "2n", 0.2581, 0.5, 0.2669]], "relaxed_in": "r²SCAN", "starting_structure": "a calculated one from the Alexandria database"}, "values": {"energy_to_exchange_two_nearby_atoms_eV": -0.25}, "ground_state": {"method": "r²SCAN", "program": "dft", "energy_above_hull_meV_per_atom": 0, "magnetic_order": "antiferromagnetic"}, "notes_on_the_results": {"notes": ["The cheapest pair is Cr–Ta (3.01 Å), whose exchange takes −0.25 eV. Since that is below zero, the crystal is lower with some atoms exchanged than in this order.", "The mean distance to the atoms that were nearest to each site goes from 2.11 to 2.10 Å with Ta on Cr's site (6 N, which end at 2.02 to 2.20 Å) and from 2.10 to 2.11 Å with Cr on Ta's site (6 N).", "The exchanged atoms' moments: Cr +2.3 μB, against +2.3 on its own site. Each is counted in a sphere whose size follows the atom's shortest bond, so part of a change can come from that. The crystal's gap in r²SCAN is 0.70 eV, and the swap leaves no level deep in it, and no free electrons or holes.", "A learned potential (PET-OMat) gave DFT its first guesses, and found no other low minimum by pushing the atoms around this pair, leaving aside any in which it goes back. Also relaxed: Mg2–Ta (3.07 Å), 0.83 eV higher; Cr–Mg1 (3.07 Å), 1.02 eV higher. Further pairs were relaxed only with that potential, which puts Cr–Mg2 (3.06 Å) and Mg1–Ta (3.06 Å) higher, though it can misrank them.", "The remaining notes are on the crystal's structure and ground state.", "Without a U, the gap in r²SCAN of a compound with moments on an open d shell can be several times too narrow."]}, "run_times": {"this_property": ["The learned potential PET-OMat, relaxations of a supercell with an antisite pair (96 atoms, 5 defect positions): 29 s on 16 vCPUs (Intel Xeon).", "r²SCAN relaxation in a fixed cell, 4 runs (96 atoms, 12 k-points, spin-polarised): from 3.6 min (5 steps) to 4.5 min (8 steps) on 16 vCPUs (Intel Xeon), summing to 15 min.", "r²SCAN single point, 9 runs (spin-polarised): from 51 s (16 atoms, 270 k-points) to 7.5 min (96 atoms, 45 k-points) on 16 vCPUs (Intel Xeon), summing to 24 min.", "r²SCAN single point (16 atoms, 72 k-points, spin-polarised): 33 s on 4 vCPUs (Intel Xeon).", "Together these used 11 vCPU-hours.", "Its runs, timed or not, include those on the perfect crystal."]}}